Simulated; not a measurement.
{"formula": "Hf4C2As", "space_group": "Cmcm", "property": "optical response and colour of a metal", "method": {"name": "r²SCAN", "program": "dft", "known_error": "In our tests on 21 metals, its reflectance near 633 nm missed the measured one by 4 percentage points in the median, but by 19 to 28 in copper, TiN and AuAl₂, and in an earlier test by 38 in VN."}, "notes": ["The spectrum is that of independent particles, without local fields or spin–orbit coupling. The free electrons' damping isn't calculated, but taken as 0.1 eV. The transitions between bands are smeared by 0.1 eV, and their lifetimes, which would smooth peaks and dips, are left out.", "A reflectance is a flat surface's at normal incidence, and the colour is that of its mirror reflection in daylight. They and ε are means over polarisations. The film is free-standing and has that mean ε, and the sunlight is AM1.5G. The sphere is far smaller than the wavelength, and a value for a range is a mean over photon energy.", "The lowest plasmon is taken as the first energy at which ε₁ rises through zero with an ε₂ under 2, or under 5 if that zero is sharp. The strongest peak of energy loss can lie far higher. Over 8 eV ε₁ often grazes zero, so the plasmon can be many eV wide, and another zero could have counted. Its energy hasn't been tested against measurement."], "structure": {"cell": {"a": 3.418, "b": 11.042, "c": 11.526}, "sites": [["Hf", "4a", 0, 0, 0], ["Hf", "4c", 0, 0.4263, 0.25], ["Hf", "8f", 0, 0.2637, 0.6076], ["C", "8f", 0, 0.3646, 0.0628], ["As", "4c", 0, 0.1079, 0.25]], "relaxed_in": "r²SCAN", "starting_structure": "a calculated one from the Alexandria database"}, "values": {"unscreened_plasma_energy_of_free_electrons_eV": 3.05, "least_unscreened_plasma_energy_over_polarisations_eV": 2.27, "polarisation_of_plasmon_and_onset": "along a", "lowest_plasmon_eV": 20.16, "interband_onset_eV": null, "reflectance_percent": {"450 nm": 38, "550 nm": 41, "633 nm": 48, "650 nm": 49}, "permittivity_at_633_nm": {"ε1": 0.82, "ε2": 15}, "interband_ε2": {"0.5 eV": 34, "0.75 eV": 32, "1 eV": 35, "1.25 eV": 29, "1.5 eV": 21, "2 eV": 14, "3 eV": 11, "5 eV": 9.6}, "colour_CIELAB": {"L*": 71, "a*": 4, "b*": 4, "C*": 6}, "sunlight_absorbed_by_an_opaque_piece_percent": 50, "daylight_through_a_10_nm_film_percent": 35, "width_of_hyperbolic_range_eV": 0.0, "absorption_of_a_small_sphere_in_water_um2_per_um3": {"400 to 700 nm": 15, "700 to 1350 nm": 5.5}, "mean_interband_ε2_from_800_to_2500_nm": 31}, "ground_state": {"method": "r²SCAN", "program": "dft", "energy_above_hull_meV_per_atom": 48, "magnetic_order": "none"}, "notes_on_the_results": {"notes": ["The free electrons' plasma energy is 3.05 eV (3.7 along a, 3.0 along b and 2.3 along c). The plasmon is given for light polarised along a, where the crystal conducts best. That polarisation's ε₁ first rises through zero at 0.65 eV, but with an ε₂ of 32 that is too damped to count as a plasmon. The lowest zero that is sharp, or has little loss, is the plasmon at 20.16 eV.", "For light polarised along a, the ε₂ of the transitions between bands is already over 1 at 0.3 eV, the lowest energy that is looked at, so no onset is given. A clear window, in which it stays under 1 just above the plasmon, is looked for only where the plasmon lies under 5 eV.", "At 633 nm, by axis, ε is −1.2 + 13i along a, −1.2 + 14i along b and 4.8 + 16i along c. Depending on the polarisation, it reflects 49% along a, 50% along b and 46% along c, a contrast of 4 points.", "The absorption of a small sphere of it in water has no strong, clear peak between 0.5 and 5 eV, but rises to 44 μm² per μm³ by 5 eV. The sphere's plasmon needs ε₁ near −3.5 and a small ε₂.", "From 1.10 eV to 2.07 eV, ε₁ is negative for one polarisation and positive for another, and that is the widest of several such stretches. But to count as hyperbolic it has to be larger in size than ε₂ in both, and no such range is 0.05 eV wide. Within that stretch it comes nearest at 1.32 eV, where ε is −6.2 + 28i along a, −4.3 + 28i along b and 6.2 + 23i along c."]}, "run_times": {"this_property": ["r²SCAN single point with independent-particle optics (14 atoms, 324 k-points, 234 bands, k·p interpolation between the k-points): 6.8 min on 4 vCPUs (Intel Xeon)."]}}